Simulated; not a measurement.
{"formula": "GaSb", "space_group": "F-43m", "property": "effective masses", "method": {"name": "r²SCAN+rVV10 without spin–orbit coupling or phonons, as the bare bands' conductivity masses, averaged over each edge's carriers at 300 K", "program": "The DFT code and BoltzTraP2 26.3.1", "known_error": "In our tests against HSE06 with spin–orbit coupling, r²SCAN's mean masses were 8% off for the electrons of 12 semiconductors and 13% off for the holes of nine, which were mostly too light."}, "notes": ["The distance to the next band is the least at one k-point, among the states within 0.1 eV of the edge.", "A density-of-states mass gives the effective density of states at 300 K, and can lie under the conductivity mass where a band isn't parabolic.", "Spin–orbit coupling on its heavy atoms can change the masses markedly.", "Spin–orbit coupling splits a degenerate valence top, and in our tests on nine cubic crystals made the holes' density-of-states mass 1.8 times lighter.", "The remaining notes are on the crystal's structure and ground state.", "Without spin–orbit coupling, a narrow gap in r²SCAN+rVV10 of a compound of Sb, Te, Hg or Tl can be too wide as well as too narrow.", "With spin–orbit coupling a gap in r²SCAN+rVV10 is usually too narrow, so it needn't be nearer the real one than the gap without."], "values": {"electron_mass_mₑ": 0.037, "electron_density_of_states_mass_mₑ": 0.033, "effective_density_of_conduction_states_at_300_K_per_cm3": 1.5e+17, "conduction_bottom_at": "Γ", "distance_to_the_next_conduction_band_eV": 2.34, "hole_mass_mₑ": 0.27, "hole_density_of_states_mass_mₑ": 0.92, "effective_density_of_valence_states_at_300_K_per_cm3": 2.2e+19, "valence_top_at": "Γ", "distance_to_the_next_valence_band_eV": 0.0}, "measured": ["The measured electron mass is 0.0412 mₑ (quoted by Buckeridge et al., arXiv:1907.13063, 2019).", "The measured hole mass is 0.28 mₑ, of the heavy holes (quoted by Buckeridge et al., arXiv:1907.13063, 2019).", "Measured: electron mass 0.042 m_e.", "Measured: electron mass 0.0412 m_e (zincblende).", "Measured: electron mass 0.041 m_e (300 K).", "Measured: hole mass 0.39 m_e (300 K).", "Measured: hole mass 0.4 m_e (cubic).", "Measured: hole mass 0.4 m_e (approximate)."], "structure": {"cell": {"a": 6.104}, "sites": [["Ga", "4a", 0, 0, 0], ["Sb", "4c", 0.25, 0.25, 0.25]], "relaxed_in": "r²SCAN+rVV10", "starting_structure": "a calculated one from the Materials Project"}, "ground_state": {"method": "r²SCAN+rVV10", "program": "dft", "energy_above_hull_meV_per_atom": 0, "magnetic_order": "none"}, "notes_on_the_results": {"notes": ["Three bands meet at the valence top."]}, "run_times": {"this_property": ["r²SCAN+rVV10 single point with band energies, 7 runs (2 atoms, 7×7×7 k-mesh): from 4 s (bands at 45 k-points) to 14 s (bands at 320 k-points) on 4 vCPUs, summing to 62 s.", "BoltzTraP2, band interpolation and Boltzmann transport (2 atoms, 4 bands, 552 irreducible k-points): 31 s on 4 vCPUs (Intel Xeon).", "Together these used 6.2 vCPU-minutes."]}}